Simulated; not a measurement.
{"formula": "RbAlBr6", "space_group": "P1", "property": "Bader charges", "method": {"name": "r²SCAN+rVV10, with Bader's analysis of the density", "program": "our DFT code", "known_error": "In our tests on over 100 crystals, our DFT code's and VASP's mean charges of an element differed by 0.01 e in the median, and by about 0.3 e at most, in perchlorates, where our DFT code's match a calculation with all the electrons."}, "notes": ["Sites are numbered by element in the order of the structure's list, and are given only where an element's atoms differ by 0.05 e or more.", "A Bader charge is not an oxidation state: in a salt it's usually smaller, and in an alloy it also counts how the atoms share the space.", "Our own script averages the atoms' charges, and gives any maximum of the density on a bond between two like atoms of a non-metal or metalloid to those atoms.", "The remaining notes are on the crystal's structure and ground state.", "The gap of a halide in r²SCAN+rVV10 is typically 25 to 35% too narrow, by our tests."], "caution": "The crystal's structure or ground state is in some doubt; see the notes after the results.", "values": {"mean_charges_e": {"Rb": 0.87, "Al": 2.36, "Br": -0.54}, "charges_of_unlike_sites_e": {"Br1": -0.71, "Br2": -0.1, "Br3": -0.8, "Br4": -0.12, "Br5": -0.8, "Br6": -0.69}, "mean_basin_volumes_Å3": {"Rb": 29.4, "Al": 5.3, "Br": 39.0}}, "structure": {"cell": {"a": 5.622, "b": 6.75, "c": 8.193, "alpha": 92.56, "beta": 73.79, "gamma": 69.39}, "sites": [["Rb", "1a", 0, 0, 0], ["Al", "1a", 0.0102, 0.138, 0.4947], ["Br", "1a", 0.1129, 0.3282, 0.6892], ["Br", "1a", 0.1332, 0.4884, 0.1393], ["Br", "1a", 0.3958, 0.9411, 0.271], ["Br", "1a", 0.537, 0.4733, 0.9317], ["Br", "1a", 0.8364, 0.9039, 0.6281], ["Br", "1a", 0.7027, 0.3817, 0.3883]], "relaxed_in": "r²SCAN+rVV10", "starting_structure": "a calculated one from the Open Quantum Materials Database"}, "ground_state": {"method": "r²SCAN+rVV10", "program": "our DFT code", "energy_above_hull_meV_per_atom": 26, "magnetic_order": "none"}, "notes_on_the_results": {"notes": ["The basins leave out 3% of the cell, where the density is under 0.001 electrons per bohr³.", "The remaining notes are on the crystal's structure and ground state.", "The crystal's relaxation moved far from the starting structure."]}, "run_times": {"this_property": ["Our DFT code, r²SCAN+rVV10 single point with Bader charges (8 atoms, 144 k-points): 16 s on 16 vCPUs (Intel Xeon)."]}}